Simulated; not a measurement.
{"formula": "SrCaAg2", "space_group": "P4/mmm", "property": "relaxed structure and formation energy", "method": {"name": "r²SCAN", "program": "dft", "known_error": "On alloys and other crystals with few anions or none in our tests, it missed measured formation enthalpies by 0.05 eV per atom and volumes by 1.5% on average. Its competing phases and elements may have used any of our builds. Put on one zero, their energies agreed within 0.13 meV per atom in nine of ten, but about one magnetic run in fifty ended in another state."}, "notes": ["A learned potential took the relaxation's first steps, and DFT finished it. No distortion of lower symmetry was looked for, except any that an order of spins or orbitals brings, so the crystal may be unstable against one.", "The hull is built from a list of measured and predicted phases of these elements, in the same method. Most of those were relaxed by a learned potential and then loosely by DFT, which in a few left the potential's cell as it was.", "In our tests the cohesive energies of 22 transition metals missed by 0.4 eV per atom on average, and a compound carries its elements' errors in proportion.", "The states at the Fermi level are averaged over about 0.1 eV.", "The formation energy is relative to fcc Sr (ferromagnetic in r²SCAN, unlike the real metal; the moments lower that metal by about 8 meV per Sr atom), fcc Ca and fcc Ag."], "structure": {"cell": {"a": 5.373, "c": 3.785}, "sites": [["Sr", "1a", 0, 0, 0], ["Ca", "1c", 0.5, 0.5, 0], ["Ag", "2e", 0, 0.5, 0.5]], "relaxed_in": "r²SCAN", "before_relaxation": {"source": "a calculated one from the Alexandria database", "space_group": "P4/mmm", "cell": {"a": 5.403, "c": 3.836}, "sites": [["Sr", "1a", 0, 0, 0], ["Ca", "1c", 0.5, 0.5, 0], ["Ag", "2e", 0, 0.5, 0.5]]}}, "values": {"formation_energy_eV_per_atom": -0.237, "energy_above_hull_meV_per_atom": 62, "cohesive_energy_eV_per_atom": 2.64, "band_gap_eV": 0.0, "states_at_fermi_level_per_eV_per_atom": 0.78, "unenhanced_sommerfeld_coefficient_mJ_per_K2_per_mol_of_atoms": 1.84, "density_g_per_cm3": 5.22, "volume_Å3_per_atom": 27.31, "magnetic_order": "none", "dimensions_of_bonding": 3, "is_polar": false, "nearest_neighbours_Å": {"Ca–Ag": 3.29, "Sr–Ag": 3.29}, "neighbours": {"Sr": "8 Ag at 3.29 Å, 2 Sr at 3.78 Å and 4 Ca at 3.80 Å", "Ca": "8 Ag at 3.29 Å, 2 Ca at 3.78 Å and 4 Sr at 3.80 Å", "Ag": "4 Sr at 3.29 Å, 4 Ca at 3.29 Å and 6 Ag (2 at 3.78 and 4 at 3.80 Å)"}, "lowest_mixture_of_other_formulas": [{"formula": "CaAg", "space_group": "Pnma", "share_of_atoms": 0.5, "formation_energy_eV_per_atom": -0.308, "structure_is_by_analogy": true}, {"formula": "SrAg", "space_group": "Pnma", "share_of_atoms": 0.5, "formation_energy_eV_per_atom": -0.29, "structure_is_from": "the Materials Project"}], "energy_above_that_mixture_meV_per_atom": 62}, "notes_on_the_results": {"notes": ["Another structure of this formula, one from Alexandria in space group Amm2, lies 49 meV per atom below the crystal. That structure has a formation energy of −0.286 eV per atom and 29.1 Å³ per atom, and is listed with 4 atoms in its primitive cell. On its own mesh of k-points, that structure's gap is zero in r²SCAN.", "The CaAg in the mixture lies 2 meV per atom below a measured form, which is in space group Cmcm (COD 1509163).", "No lower state came from starting with parallel spins."]}, "run_times": {"relaxation_and_ground_state": ["The learned potential PET-MAD, first guess at the structure, which DFT may not use (4 atoms): 18 s on 4 vCPUs (AMD EPYC).", "r²SCAN single point, 4 runs (4 atoms): from 7 s (300 k-points, light settings) to 14 s (300 k-points, spin-polarised, light settings) on 4 vCPUs (Intel Xeon), summing to 37 s.", "r²SCAN relaxation (4 atoms, 350 k-points, 4 steps): 20 s on 4 vCPUs (Intel Xeon).", "r²SCAN relaxation (4 atoms, 1,944 k-points, 5 steps): 7 s on 16 vCPUs (AMD EPYC).", "r²SCAN single point with band energies (4 atoms, 432 k-points, bands at 184 k-points): 19 s on 4 vCPUs (Intel Xeon).", "Together these used 8.1 vCPU-minutes."]}}